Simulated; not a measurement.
{"formula": "SrIrO4", "space_group": "C2/c", "property": "surface energy and band edges", "of": {"face": "(1 1 1)", "termination": "O, with O at 1.45 Å and O at 1.78 Å beneath it as cut"}, "method": {"name": "r²SCAN on a slab", "program": "dft"}, "notes": ["The cut isn't flat, but goes round some atoms.", "The cut breaks 7.8 Sr–O (2.47 Å) and 3.9 Ir–O (2.00 Å) bonds per nm², for the two new faces together.", "The slab is bare and stoichiometric. A learned potential (PET-OMat) chose its cut and starting positions, from which r²SCAN relaxed it, with its middle held.", "The values leave out spin–orbit coupling.", "The remaining notes are on the crystal's structure and ground state.", "The magnetic orders were compared without spin–orbit coupling, which is strong on Ir, and can change which is lowest.", "r²SCAN can choose the wrong magnetic order, or give one to a crystal that really has none."], "caution": "Some of these results are doubtful; see the notes after them.", "values": {"surface_energy_J_per_m2": null, "ionisation_energy_eV": null, "electron_affinity_eV": null}, "structure": {"cell": {"a": 5.438, "b": 13.1, "c": 5.071, "beta": 91.57}, "sites": [["Sr", "4e", 0, 0.1659, 0.25], ["Ir", "4e", 0, 0.4326, 0.25], ["O", "8f", 0.1864, 0.4551, 0.5762], ["O", "8f", 0.2239, 0.3346, 0.1533]], "relaxed_in": "r²SCAN", "starting_structure": "a calculated one from the Alexandria database", "slab": {"atoms": 60, "thickness_A": 17.6, "surface_cell": {"a": 7.09, "b": 7.54, "gamma": 73.5}}}, "ground_state": {"method": "r²SCAN", "program": "dft", "energy_above_hull_meV_per_atom": 22, "magnetic_order": "antiferromagnetic"}, "notes_on_the_results": {"notes": ["More than 3.5 Å below the face, neighbouring atoms move 0.6 Å against each other as the slab relaxes, so it may no longer be a piece of this crystal. So its figures are unreliable, and none is given as a value.", "The remaining notes are on the crystal's structure and ground state.", "Another structure of this formula, one built by analogy with a form of SrUO₄, in space group Pbcm, lies 9 meV per atom below the crystal.", "Without a U, the gap in r²SCAN of a compound with moments on an open d shell can be several times too narrow."], "on_the_method": {"known_error": "None applies, since it gives no value."}}, "run_times": {"this_property": ["The learned potential PET-OMat, first guess at the structure, which DFT may not use (12 atoms): 9 s on 4 vCPUs (AMD EPYC).", "The learned potential PET-OMat, screening and relaxations of candidate slabs, 3 runs (at most 96 atoms): from 98 s (1 face) to 6.2 min (13 faces) on 16 vCPUs, summing to 9.6 min.", "r²SCAN relaxation in a fixed cell, 8 runs (spin-polarised, cell with vacuum): from 27 s (24 atoms, 25 k-points, 5 steps) to 2.5 min (60 atoms, 12 k-points, 9 steps) on 16 vCPUs (AMD EPYC), summing to 13 min.", "r²SCAN single point, 13 runs (spin-polarised): from 15 s (12 atoms, 160 k-points) to 2.1 min (60 atoms, 16 k-points, cell with vacuum) on 16 vCPUs (AMD EPYC), summing to 11 min.", "r²SCAN single point (24 atoms, 12 k-points, spin-polarised, cell with vacuum): 24 s on 4 vCPUs (AMD EPYC).", "r²SCAN single point with band energies, 4 runs (spin-polarised, cell with vacuum): from 86 s (36 atoms, 36 k-points, bands at 38 k-points) to 3.0 min (48 atoms, 24 k-points, bands at 29 k-points) on 16 vCPUs (AMD EPYC), summing to 8.8 min.", "r²SCAN single point with band energies, 2 runs (12 atoms, bands at 1 k-point, spin-polarised): 21 s (36 k-points) and 42 s (108 k-points) on 4 vCPUs (Intel Xeon).", "HSE06 single point with band energies (12 atoms, 36 k-points, bands at 5 k-points, spin-polarised): 40 s on 16 vCPUs (AMD EPYC).", "HSE06 single point, 3 runs (spin-polarised, cell with vacuum): from 8.2 min (24 atoms, 12 k-points) to 27 min (36 atoms, 9 k-points) on 16 vCPUs (AMD EPYC), summing to 50 min.", "Together these used 25 vCPU-hours.", "These runs were for 4 cuts of its faces together."]}}